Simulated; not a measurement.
{"formula": "ZnAl2GeN4", "space_group": "I-42m", "property": "point defect", "of": {"defect": "Al on Zn's site"}, "method": {"name": "HSE06 supercell at one k-point, with the atoms held where r²SCAN left them after a search in PBEsol, and corrected for its size", "program": "VASP 6.6.1, with our DFT code for the band gap and the permittivities, and pydefect 0.10.1 for the correction", "known_error": "This sort of defect wasn't checked systematically, but donors' levels deeper than 0.1 eV were 0.3 eV from measured ones on average, and anion vacancies' 0.5 eV."}, "notes": ["Charges from +1 to −1 were calculated, in a supercell of 80 atoms whose images lie 9.8 Å apart. There, at one mean-value k-point, away from Γ, VASP relaxed ten defect structures with PBEsol, and then, with r²SCAN, the best at each charge that the defect held. A relaxation stops, often at its first step in the second functional, once it is predicted to gain under 4 meV more in the first or 8 meV in the second, and that gain is counted. One that runs out of steps may have up to 50 meV left. The size correction (after Kumagai and Oba) uses a static permittivity of 8.8 to 9.0 by axis.", "Only the nearest neighbours are listed, so longer bonds may be left out.", "The remaining notes are on the crystal's structure and ground state.", "The gap in r²SCAN is typically 20 to 30% too narrow, by our tests."], "caution": "Some of these results are doubtful; see the notes after them.", "values": {"host_band_gap_eV": 4.23, "stable_charges": [1, 0], "transition_levels": [{"charges": "+1/0", "above_valence_band_eV": 4.18, "below_conduction_band_eV": 0.05, "kind": "shallow donor"}]}, "structure": {"cell": {"a": 4.462, "c": 8.725}, "sites": [["Zn", "2a", 0, 0, 0], ["Al", "4d", 0, 0.5, 0.25], ["Ge", "2b", 0, 0, 0.5], ["N", "8i", 0.2334, 0.2334, 0.3693]], "relaxed_in": "r²SCAN", "starting_structure": "a calculated one from the Alexandria database"}, "ground_state": {"method": "r²SCAN", "program": "our DFT code", "energy_above_hull_meV_per_atom": 9, "magnetic_order": "none"}, "notes_on_the_results": {"notes": ["VASP then ran HSE06 on two of the defect's structures and on the perfect cell, with the atoms held. Those are the states that were stable in r²SCAN or might become so, and the hybrid hasn't tested any other charge. The valence-band top is the perfect cell's highest level, moved by r²SCAN's step from its k-point to the true top, and the gap of 4.2 eV is HSE06's by our DFT code.", "As the Fermi level rises through the gap, the defect's charge goes from +1 to 0. (+1/0) is shallow: no deeper state of its electron was found, and a hydrogen-like model with a calculated band mass of 0.28 free-electron masses binds it by roughly 0.049 eV. No negative state was found to be stable in the gap.", "Counting from the valence-band top, the study from r²SCAN's energies, in the same gap, has (+1/0) shallow, about 0.049 eV from the conduction-band bottom by a hydrogen-like model.", "At a charge of +1, it has 4 N at 1.92 Å, where Zn had 4 N at 2.03 Å.", "In HSE06 some of the charge is in a band at a charge of 0, so that state is left out.", "At a charge of −1 the extra electrons spread widely from each of the search's usual starting structures that settled in PBEsol, whose conduction band lies too low. So three distorted starting structures were relaxed again at a k-point where that band lies 0.87 eV higher. The lowest structure that kept those electrons localised was relaxed in r²SCAN at the usual k-point, and kept them there too.", "These further numbers aren't settled. A state at a charge of 0 isn't counted, since some of the charge is in a band. If it is counted, then by HSE06's own states, at +1 and 0, (+1/0) lies 0.23 eV inside the conduction band. The energy of so spread an electron depends on the cell. At its one k-point, the perfect crystal's lowest empty level lies 0.67 eV above the conduction-band bottom, and the electron gains up to 0.15 eV by exchange with itself.", "A shallow level's depth isn't the hybrid's own, since the model takes its mass and permittivity from the study in r²SCAN. HSE06 often makes so wide a gap too narrow, by a few tenths of an eV or, in the widest, by over 2 eV, so levels may lie further from one edge or both than is given, and one just inside the true gap may be missed."]}, "run_times": {"this_property": ["Our DFT code, r²SCAN single point (8 atoms, 5×5×5 k-mesh): 6 s on 4 vCPUs (Intel Xeon Platinum 8259CL).", "Our DFT code, HSE06 single point (8 atoms, 75 k-points): 10 s on 16 vCPUs (AMD EPYC).", "Our DFT code, r²SCAN single point with band energies (8 atoms, 245 k-points, bands at 4 k-points): 5 s on 4 vCPUs (Intel Xeon 6975P-C).", "Our DFT code, r²SCAN DFPT Γ-point phonons, permittivity and Born charges with their ground state (8 atoms, 5×5×5 k-mesh, further k-points of its own for the field's response): 36 s on 4 vCPUs (Intel Xeon Platinum 8375C).", "pydefect, finite-size charge corrections, 11 runs: 2 to 3 s each on 4 vCPUs, summing to 24 s.", "Its runs, timed or not, include those on the perfect crystal, and the semilocal search for the defect's structures."]}}